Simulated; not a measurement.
{"formula": "KNaWBr6", "space_group": "P-31c", "property": "band gap", "method": {"name": "HSE06, without phonons or spin–orbit coupling", "program": "dft", "known_error": "In our one test on a magnet of a 4d or 5d metal HSE06's gap was about 2 eV wider than the measured one, and in 44 magnetic insulators of 3d metals it missed by 0.7 eV on average."}, "notes": ["The least direct gap is taken within one spin.", "Spin–orbit coupling, which is left out, may change this gap.", "An atomic sphere holds only a third to three quarters of a 4d or 5d ion's spin.", "The remaining notes are on the crystal's structure and ground state.", "The magnetic orders were compared without spin–orbit coupling, which is strong on W, and can change which is lowest.", "r²SCAN+U+rVV10 can choose the wrong magnetic order, or give one to a crystal that really has none."], "caution": "The crystal's structure or ground state is in some doubt; see the notes after the results.", "structure": {"cell": {"a": 7.217, "c": 13.125}, "sites": [["K", "2b", 0, 0, 0], ["Na", "2c", "1/3", "2/3", 0.25], ["W", "2d", "2/3", "1/3", 0.25], ["Br", "12i", 0.0385, 0.3851, 0.6367]], "relaxed_in": "r²SCAN+U+rVV10 (U = 3 eV on W)", "starting_structure": "a calculated one from the Alexandria database"}, "values": {"band_gap_eV": 1.12, "gap_type": "indirect", "valence_top_at": "M", "conduction_bottom_at": "Γ", "least_direct_gap_eV": 1.26, "least_direct_gap_at": "Γ", "band_gap_with_spin_orbit_eV": null, "sizes_of_the_largest_moments_within_atomic_spheres_μB": {"W": 1.36}}, "ground_state": {"method": "r²SCAN+U+rVV10", "program": "dft", "energy_above_hull_meV_per_atom": 42, "band_gap_eV": 1.32, "band_gap_with_spin_orbit_eV": 1.3, "magnetic_order": "ferromagnetic", "kind_of_order_is_decided_in_this_method": false}, "notes_on_the_results": {"notes": ["Both edges belong to the majority spin.", "HSE06 with spin–orbit coupling isn't set up here for magnets. The change that the coupling makes in r²SCAN+U+rVV10 would leave a gap of 1.10 eV, but what it does to this partly filled shell there needn't hold in HSE06.", "The remaining notes are on the crystal's structure and ground state.", "The magnetic order is undecided, since the lowest states are too close to rank with confidence. The spins lie 7.2 Å or more apart and hardly couple, so they would be paramagnetic at all but the lowest temperatures.", "The gap depends on the order: in r²SCAN+U+rVV10 and on the same k-points, another state, with opposed spins and no net moment, has a gap that is 0.23 eV wider.", "The gap in r²SCAN+U+rVV10 may be too narrow, but a U on Mo or W can also open a gap in a crystal that is really a metal."]}, "run_times": {"this_property": ["HSE06 single point with band energies (18 atoms, 18 k-points, bands at 2 k-points, spin-polarised): 60 s on 16 vCPUs (Intel Xeon).", "HSE06 single point with band energies (18 atoms, 18 k-points, bands at 2 k-points, spin-polarised): 55 s on 32 vCPUs (Intel Xeon).", "PBEsol+U single point, 2 runs (18 atoms, 2×2×2 k-mesh, spin-polarised): 14 to 20 s each on 4 vCPUs (Intel Xeon).", "PBEsol+U search for the lowest filling of the orbitals (18 atoms, 2×2×2 k-mesh, spin-polarised, light settings): 61 s on 4 vCPUs (Intel Xeon).", "Together these used 52 vCPU-minutes."]}}